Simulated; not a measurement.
{"material": "amorphous Si₀.₈Be₀.₂O₁.₈ on Si", "family": "amorphous insulators on silicon, germanium and other cubic channels", "design": {"channel": "Si", "host": "Si", "guest": "Be", "share": 0.2, "nitrogen": 0}, "what": "one periodic stack of amorphous Si₀.₈Be₀.₂O₁.₈ and Si(001), with two interfaces", "formula": "Be9O97Si124", "method": "A stack is periodic, with two abrupt interfaces on Si(001), and has no native oxide, interlayer, hydrogen or fixed charge. The insulator has just enough extra anions to take the electrons of the faces' cut bonds. The insulator was melted and quenched between the faces by the learned potential PET-MAD, with every mass set to 25 u, under restraints that keep the channel whole, its back bonds free of anions, the anions apart and the film unpolarised. Then r²SCAN relaxed it for up to about eight steps at one k-point, with the channel's inner planes held, and lined up the two sides by the potentials at their atoms. The insulator's edges are medians over 6 cells of the glass alone, which PET-MAD quenched and r²SCAN relaxed. They are from PBE0 with 1/ε∞ of exact exchange, in one snapshot of PET-MAD's zero-point and 300 K vibrations. The channel's edges are HSE06's at r²SCAN's lattice, with the valence edge raised as spin–orbit coupling raises r²SCAN's. The code is our DFT code, but for the channel's lattice and spin–orbit shift and the glass's ε∞, which are VASP's.", "check_against_measurements": {"summary": "This method failed its check, against internal photoemission from one group on 12 channels and photoemission from seven groups on silicon. Between channels, a change in the insulator's conduction edge over the channel's valence edge was 0.68 eV off (root mean square), where 0.5 was allowed and predicting no change gives 0.70. A change of insulator was 0.69 eV off for electrons, against 0.64, and 0.87 for holes, against 0.92. Without silica, both were about twice as far off as predicting no change. Against internal photoemission, the conduction edges of insulators other than silica lay 0.5 eV too low on silicon, on average, and 0.5 eV too high on germanium. Barriers for holes were 0.7 eV too high on average, and Al₂O₃'s and HfO₂'s on silicon 0.9 to 2.3 eV too high. Nine of the alloy channels weren't compared, SiGe among them. The channel's gap, which the barrier for electrons subtracts, is unchecked, as are the density, the permittivity and the bonds.", "properties": {}}, "caveats": ["The potential feels no long-range field, and it sets where the ions near the interface end up, and so the interface's dipole. Melting eight pairs again in r²SCAN moved their mean barriers by up to 0.7 eV, and the standard errors leave that out.", "A stack has a gap if r²SCAN gives it over 0.3 eV at its one k-point. The others are averaged in, and the mean is unsound if they are the majority.", "By our own rule, a cell is partly crystallised if its cations' strongest Bragg peak is over half a perfect crystal's. Glassy ones have 0.15 to 0.4 of it, and some lie between.", "The hybrid's gaps of these glasses can miss those of real films by about 2 eV either way. Silica's is 9.9 eV against a measured 8.9 (Afanas'ev and Stesmans, 2000)."], "against_photoemission": "This very pair wasn't compared. In the check's SiO₂ on Si, the insulator's conduction edge over the channel's valence edge is 0.11 eV below the median of 3 series of measurements (whose values span 0.2 eV), and the barrier for holes is 1.13 eV above the median of 5 series of measurements (whose values span 0.5 eV). This design may miss by another amount.", "this_stack": {"electron_barrier_ev": 4.672, "hole_barrier_ev": 3.501, "r2scan_gap_at_one_k_point_ev": 0.019}, "mean_of_all_stacks": {"electron_barrier_ev": 3.11, "hole_barrier_ev": 5.065, "percent_with_a_gap": 80.0}, "partly_crystallised": false, "strongest_bragg_peak_of_the_cations": 0.255, "mean_atom_of_the_channel_faces": {"bonds_to_insulator_anions": 1.938, "bonds_to_insulator_cations": 0.0, "bonds_along_the_face": 0.125, "share_with_under_four_bonds": 0.062}, "largest_force_left_ev_angstrom": 0.069, "quench_ps": 13.8, "structure_from_learned_potential": {"lattice_angstrom": [[10.88, 0.0, 0.0], [0.0, 10.88, 0.0], [0.0, 0.0, 33.107]], "sites_fractional": [["Si", 0.9792, 0.9849, 0.4115], ["Si", 0.2668, 0.2682, 0.4043], ["Si", 0.9826, 0.5013, 0.4164], ["Si", 0.2796, 0.7968, 0.4346], ["Si", 0.4818, 0.9687, 0.4008], ["Si", 0.7656, 0.304, 0.4227], ["Si", 0.4655, 0.4863, 0.4061], ["Si", 0.7656, 0.785, 0.4073], ["Si", 0.1193, 0.3872, 0.3715], ["Si", 0.3722, 0.1211, 0.3673], ["Si", 0.1344, 0.8679, 0.3767], ["Si", 0.3609, 0.6402, 0.3708], ["Si", 0.6285, 0.3849, 0.3729], ["Si", 0.8699, 0.142, 0.3775], ["Si", 0.6315, 0.879, 0.3631], ["Si", 0.8745, 0.6308, 0.3717], ["Si", 0.9979, 0.2536, 0.3313], ["Si", 0.2449, 0.9922, 0.3294], ["Si", 0.0059, 0.7519, 0.331], ["Si", 0.2495, 0.5061, 0.3291], ["Si", 0.5067, 0.2515, 0.3301], ["Si", 0.7585, 0.0151, 0.3291], ["Si", 0.4966, 0.7461, 0.3281], ["Si", 0.7517, 0.5041, 0.3297], ["Si", 0.125, 0.125, 0.2875], ["Si", 0.375, 0.375, 0.2875], ["Si", 0.125, 0.625, 0.2875], ["Si", 0.375, 0.875, 0.2875], ["Si", 0.625, 0.125, 0.2875], ["Si", 0.875, 0.375, 0.2875], ["Si", 0.625, 0.625, 0.2875], ["Si", 0.875, 0.875, 0.2875], ["Si", 0.0, 0.0, 0.2465], ["Si", 0.25, 0.25, 0.2465], ["Si", 0.0, 0.5, 0.2465], ["Si", 0.25, 0.75, 0.2465], ["Si", 0.5, 0.0, 0.2465], ["Si", 0.75, 0.25, 0.2465], ["Si", 0.5, 0.5, 0.2465], ["Si", 0.75, 0.75, 0.2465], ["Si", 0.125, 0.375, 0.2054], ["Si", 0.375, 0.125, 0.2054], ["Si", 0.125, 0.875, 0.2054], ["Si", 0.375, 0.625, 0.2054], ["Si", 0.625, 0.375, 0.2054], ["Si", 0.875, 0.125, 0.2054], ["Si", 0.625, 0.875, 0.2054], ["Si", 0.875, 0.625, 0.2054], ["Si", 0.0, 0.25, 0.1643], ["Si", 0.25, 0.0, 0.1643], ["Si", 0.0, 0.75, 0.1643], ["Si", 0.25, 0.5, 0.1643], ["Si", 0.5, 0.25, 0.1643], ["Si", 0.75, 0.0, 0.1643], ["Si", 0.5, 0.75, 0.1643], ["Si", 0.75, 0.5, 0.1643], ["Si", 0.125, 0.125, 0.1232], ["Si", 0.375, 0.375, 0.1232], ["Si", 0.125, 0.625, 0.1232], ["Si", 0.375, 0.875, 0.1232], ["Si", 0.625, 0.125, 0.1232], ["Si", 0.875, 0.375, 0.1232], ["Si", 0.625, 0.625, 0.1232], ["Si", 0.875, 0.875, 0.1232], ["Si", 0.0062, 0.9959, 0.0829], ["Si", 0.2539, 0.2444, 0.0839], ["Si", 0.9943, 0.504, 0.0835], ["Si", 0.2535, 0.7463, 0.083], ["Si", 0.505, 0.0009, 0.081], ["Si", 0.7529, 0.2434, 0.0795], ["Si", 0.4993, 0.502, 0.083], ["Si", 0.7522, 0.7451, 0.0834], ["Si", 0.1309, 0.382, 0.0493], ["Si", 0.3716, 0.1201, 0.0398], ["Si", 0.1297, 0.8687, 0.042], ["Si", 0.3863, 0.6361, 0.0412], ["Si", 0.6194, 0.3743, 0.0421], ["Si", 0.8867, 0.1125, 0.039], ["Si", 0.6377, 0.8732, 0.0422], ["Si", 0.8674, 0.6185, 0.0398], ["Si", 0.0229, 0.2527, 0.008], ["Si", 0.2841, 0.9571, 0.0001], ["Si", 0.9707, 0.7757, 0.005], ["Si", 0.2572, 0.4999, 0.0071], ["Si", 0.4567, 0.288, 0.0042], ["Si", 0.8128, 0.935, 0.0032], ["Si", 0.5196, 0.7597, 0.9959], ["Si", 0.7098, 0.5208, 0.9987], ["Be", 0.3356, 0.096, 0.8763], ["O", 0.6252, 0.0772, 0.8369], ["O", 0.9823, 0.4995, 0.924], ["O", 0.219, 0.1691, 0.9005], ["O", 0.3955, 0.5646, 0.5265], ["Si", 0.9334, 0.1478, 0.8876], ["O", 0.6011, 0.4287, 0.5291], ["O", 0.843, 0.6453, 0.4957], ["O", 0.3705, 0.5034, 0.6606], ["O", 0.6846, 0.8055, 0.602], ["O", 0.7655, 0.897, 0.8098], ["Si", 0.3521, 0.1174, 0.6796], ["Si", 0.8222, 0.3163, 0.6435], ["O", 0.3173, 0.7176, 0.6947], ["O", 0.1592, 0.8597, 0.7292], ["O", 0.1386, 0.1606, 0.5914], ["O", 0.8809, 0.6992, 0.664], ["O", 0.7458, 0.4549, 0.9555], ["Si", 0.0905, 0.4889, 0.7284], ["O", 0.7578, 0.8487, 0.5249], ["Si", 0.2877, 0.1006, 0.8039], ["O", 0.5767, 0.3116, 0.8256], ["O", 0.9601, 0.4862, 0.8396], ["O", 0.888, 0.9357, 0.6605], ["O", 0.1242, 0.6275, 0.8918], ["O", 0.4718, 0.5268, 0.4539], ["O", 0.0424, 0.3762, 0.5695], ["Si", 0.6124, 0.1823, 0.9391], ["O", 0.8729, 0.8812, 0.42], ["O", 0.5587, 0.0715, 0.5959], ["Be", 0.0446, 0.514, 0.5736], ["Si", 0.9903, 0.661, 0.4942], ["O", 0.9618, 0.2617, 0.6356], ["O", 0.7731, 0.3096, 0.6883], ["Si", 0.7023, 0.3247, 0.5156], ["O", 0.7775, 0.9273, 0.9553], ["O", 0.5461, 0.6101, 0.5843], ["O", 0.497, 0.2499, 0.9594], ["O", 0.2211, 0.0842, 0.6992], ["O", 0.9264, 0.3436, 0.986], ["O", 0.6757, 0.8868, 0.8842], ["Si", 0.0764, 0.6095, 0.9382], ["O", 0.8099, 0.3354, 0.7971], ["O", 0.0159, 0.5983, 0.6109], ["O", 0.4433, 0.1761, 0.8796], ["Si", 0.5491, 0.7407, 0.6083], ["Be", 0.818, 0.7173, 0.707], ["O", 0.7574, 0.6061, 0.7221], ["Si", 0.7794, 0.8766, 0.5722], ["O", 0.1808, 0.0586, 0.7745], ["O", 0.0129, 0.7275, 0.96], ["O", 0.0347, 0.5778, 0.4565], ["Si", 0.6682, 0.3435, 0.7881], ["O", 0.0277, 0.1956, 0.8537], ["Si", 0.279, 0.389, 0.6691], ["O", 0.7618, 0.0787, 0.7122], ["O", 0.5075, 0.5855, 0.7205], ["Si", 0.6945, 0.8626, 0.7677], ["O", 0.0338, 0.619, 0.5404], ["O", 0.2523, 0.225, 0.5253], ["Si", 0.6473, 0.9085, 0.9311], ["O", 0.134, 0.6235, 0.7392], ["Si", 0.8679, 0.983, 0.7054], ["O", 0.1808, 0.5614, 0.9702], ["Si", 0.7274, 0.9769, 0.8486], ["O", 0.1271, 0.197, 0.9772], ["O", 0.9105, 0.8122, 0.5892], ["Si", 0.3472, 0.5492, 0.4806], ["O", 0.8342, 0.3683, 0.5299], ["O", 0.7324, 0.2166, 0.9671], ["O", 0.8306, 0.4647, 0.6321], ["O", 0.1536, 0.3929, 0.8782], ["O", 0.3569, 0.2619, 0.6685], ["Be", 0.2046, 0.7309, 0.7214], ["O", 0.2305, 0.9963, 0.9554], ["Si", 0.101, 0.9349, 0.4878], ["Si", 0.8249, 0.3274, 0.9505], ["O", 0.4724, 0.096, 0.7079], ["O", 0.6993, 0.2904, 0.4666], ["O", 0.8394, 0.0527, 0.8689], ["Si", 0.4317, 0.9948, 0.5989], ["O", 0.6291, 0.2271, 0.7537], ["O", 0.7327, 0.2397, 0.6128], ["Si", 0.0824, 0.2879, 0.6088], ["O", 0.6264, 0.4797, 0.7754], ["O", 0.2054, 0.403, 0.7111], ["Si", 0.6852, 0.1359, 0.5818], ["O", 0.2488, 0.2368, 0.8233], ["Si", 0.1402, 0.0012, 0.7308], ["O", 0.3793, 0.364, 0.4103], ["Si", 0.5318, 0.1029, 0.7519], ["O", 0.6079, 0.6266, 0.9938], ["Si", 0.0466, 0.5001, 0.8766], ["O", 0.2297, 0.8989, 0.4673], ["O", 0.6542, 0.2367, 0.8963], ["O", 0.2239, 0.2174, 0.448], ["O", 0.5967, 0.9717, 0.7608], ["Si", 0.5401, 0.561, 0.5385], ["O", 0.0107, 0.07, 0.9223], ["O", 0.0018, 0.4994, 0.687], ["Be", 0.9856, 0.6977, 0.5784], ["O", 0.4217, 0.1264, 0.7836], ["Be", 0.8948, 0.8195, 0.6388], ["O", 0.0182, 0.4208, 0.7634], ["O", 0.0469, 0.3103, 0.4931], ["O", 0.7844, 0.0224, 0.5787], ["O", 0.1811, 0.3737, 0.6314], ["Be", 0.9296, 0.4165, 0.7983], ["O", 0.887, 0.2723, 0.9103], ["O", 0.6071, 0.6672, 0.513], ["O", 0.5644, 0.8008, 0.9497], ["O", 0.5779, 0.0383, 0.9398], ["O", 0.9928, 0.0297, 0.7262], ["O", 0.3516, 0.39, 0.9944], ["Si", 0.1911, 0.2995, 0.4879], ["O", 0.6636, 0.1976, 0.538], ["O", 0.8026, 0.8517, 0.7302], ["O", 0.6908, 0.7652, 0.4493], ["Si", 0.9294, 0.5597, 0.6512], ["O", 0.2806, 0.6727, 0.4631], ["O", 0.3356, 0.0355, 0.5643], ["O", 0.4157, 0.8596, 0.4261], ["Be", 0.7337, 0.2113, 0.716], ["Si", 0.1448, 0.1065, 0.9386], ["O", 0.6288, 0.7308, 0.7718], ["O", 0.8772, 0.402, 0.4299], ["O", 0.2991, 0.0132, 0.8429], ["Si", 0.1609, 0.257, 0.8608], ["Si", 0.6309, 0.5986, 0.7463], ["O", 0.1222, 0.0095, 0.5293], ["Si", 0.5685, 0.2012, 0.857], ["O", 0.5252, 0.7025, 0.6541], ["O", 0.3707, 0.0268, 0.6416], ["Si", 0.7241, 0.7339, 0.4954], ["O", 0.2523, 0.4353, 0.4822], ["O", 0.4544, 0.8478, 0.5937], ["O", 0.3905, 0.8562, 0.9951], ["Si", 0.2127, 0.1076, 0.5523], ["Be", 0.9675, 0.3418, 0.528], ["O", 0.0226, 0.0211, 0.4574], ["Si", 0.4238, 0.6287, 0.6825], ["O", 0.0284, 0.8045, 0.4947]]}, "structure_after_r2scan": {"lattice_angstrom": [[10.88, 0.0, 0.0], [0.0, 10.88, 0.0], [0.0, 0.0, 33.107]], "sites_fractional": [["Si", 0.9797, 0.9833, 0.4096], ["Si", 0.2641, 0.2659, 0.4032], ["Si", 0.9802, 0.4977, 0.4154], ["Si", 0.2735, 0.7956, 0.4318], ["Si", 0.4775, 0.9659, 0.3985], ["Si", 0.7639, 0.2999, 0.4206], ["Si", 0.4658, 0.4812, 0.4043], ["Si", 0.7637, 0.7845, 0.4065], ["Si", 0.1169, 0.386, 0.3714], ["Si", 0.3693, 0.1207, 0.3661], ["Si", 0.1338, 0.8651, 0.375], ["Si", 0.367, 0.6325, 0.3668], ["Si", 0.6288, 0.3819, 0.371], ["Si", 0.8699, 0.1414, 0.3763], ["Si", 0.6323, 0.8794, 0.3623], ["Si", 0.872, 0.6288, 0.3718], ["Si", 0.9977, 0.2534, 0.3307], ["Si", 0.2443, 0.9898, 0.3286], ["Si", 0.0034, 0.749, 0.3307], ["Si", 0.2458, 0.5022, 0.3283], ["Si", 0.505, 0.2502, 0.3294], ["Si", 0.759, 0.0148, 0.3284], ["Si", 0.4973, 0.7484, 0.327], ["Si", 0.7519, 0.5034, 0.329], ["Si", 0.125, 0.125, 0.2875], ["Si", 0.375, 0.375, 0.2875], ["Si", 0.125, 0.625, 0.2875], ["Si", 0.375, 0.875, 0.2875], ["Si", 0.625, 0.125, 0.2875], ["Si", 0.875, 0.375, 0.2875], ["Si", 0.625, 0.625, 0.2875], ["Si", 0.875, 0.875, 0.2875], ["Si", 0.0, 0.0, 0.2465], ["Si", 0.25, 0.25, 0.2465], ["Si", 0.0, 0.5, 0.2465], ["Si", 0.25, 0.75, 0.2465], ["Si", 0.5, 0.0, 0.2465], ["Si", 0.75, 0.25, 0.2465], ["Si", 0.5, 0.5, 0.2465], ["Si", 0.75, 0.75, 0.2465], ["Si", 0.125, 0.375, 0.2054], ["Si", 0.375, 0.125, 0.2054], ["Si", 0.125, 0.875, 0.2054], ["Si", 0.375, 0.625, 0.2054], ["Si", 0.625, 0.375, 0.2054], ["Si", 0.875, 0.125, 0.2054], ["Si", 0.625, 0.875, 0.2054], ["Si", 0.875, 0.625, 0.2054], ["Si", 0.0, 0.25, 0.1643], ["Si", 0.25, 0.0, 0.1643], ["Si", 0.0, 0.75, 0.1643], ["Si", 0.25, 0.5, 0.1643], ["Si", 0.5, 0.25, 0.1643], ["Si", 0.75, 0.0, 0.1643], ["Si", 0.5, 0.75, 0.1643], ["Si", 0.75, 0.5, 0.1643], ["Si", 0.125, 0.125, 0.1232], ["Si", 0.375, 0.375, 0.1232], ["Si", 0.125, 0.625, 0.1232], ["Si", 0.375, 0.875, 0.1232], ["Si", 0.625, 0.125, 0.1232], ["Si", 0.875, 0.375, 0.1232], ["Si", 0.625, 0.625, 0.1232], ["Si", 0.875, 0.875, 0.1232], ["Si", 0.0056, 0.9963, 0.0822], ["Si", 0.2537, 0.2449, 0.0831], ["Si", 0.9935, 0.5039, 0.0827], ["Si", 0.252, 0.7477, 0.0824], ["Si", 0.5038, 0.0013, 0.0804], ["Si", 0.7527, 0.2435, 0.079], ["Si", 0.5001, 0.501, 0.0825], ["Si", 0.7512, 0.7449, 0.0828], ["Si", 0.1298, 0.3818, 0.0479], ["Si", 0.3707, 0.1191, 0.0382], ["Si", 0.1261, 0.8664, 0.0405], ["Si", 0.3821, 0.633, 0.0414], ["Si", 0.6177, 0.3723, 0.0408], ["Si", 0.8842, 0.1109, 0.0378], ["Si", 0.6359, 0.8729, 0.0415], ["Si", 0.8642, 0.6174, 0.0386], ["Si", 0.0213, 0.2514, 0.0068], ["Si", 0.2821, 0.9537, 0.9988], ["Si", 0.9681, 0.7715, 0.0029], ["Si", 0.2555, 0.4987, 0.0046], ["Si", 0.4548, 0.2875, 0.0021], ["Si", 0.8119, 0.9323, 0.0017], ["Si", 0.5184, 0.7597, 0.9941], ["Si", 0.7049, 0.5202, 0.9972], ["Be", 0.3356, 0.0932, 0.8763], ["O", 0.6232, 0.079, 0.8343], ["O", 0.9841, 0.493, 0.9209], ["O", 0.2157, 0.1659, 0.8985], ["O", 0.3933, 0.5659, 0.5234], ["Si", 0.93, 0.1454, 0.887], ["O", 0.5935, 0.4213, 0.5257], ["O", 0.8424, 0.6445, 0.4905], ["O", 0.3754, 0.4872, 0.6578], ["O", 0.6818, 0.7985, 0.6014], ["O", 0.7616, 0.8976, 0.8079], ["Si", 0.3461, 0.1083, 0.6787], ["Si", 0.8126, 0.3152, 0.6412], ["O", 0.2932, 0.7023, 0.6822], ["O", 0.1444, 0.8501, 0.7182], ["O", 0.1279, 0.1581, 0.5891], ["O", 0.8808, 0.6964, 0.6627], ["O", 0.7451, 0.4562, 0.954], ["Si", 0.0855, 0.4794, 0.7251], ["O", 0.7572, 0.8415, 0.5252], ["Si", 0.287, 0.0823, 0.8039], ["O", 0.5745, 0.3123, 0.8227], ["O", 0.9594, 0.483, 0.8364], ["O", 0.895, 0.9335, 0.6606], ["O", 0.121, 0.6253, 0.8886], ["O", 0.4697, 0.5245, 0.4513], ["O", 0.0349, 0.3736, 0.5665], ["Si", 0.6119, 0.1838, 0.9375], ["O", 0.8741, 0.8796, 0.4166], ["O", 0.5504, 0.0697, 0.5939], ["Be", 0.0379, 0.5109, 0.572], ["Si", 0.9892, 0.6586, 0.4923], ["O", 0.9526, 0.2615, 0.6326], ["O", 0.762, 0.3047, 0.6856], ["Si", 0.6959, 0.3173, 0.5129], ["O", 0.7766, 0.9273, 0.9536], ["O", 0.5457, 0.6069, 0.5811], ["O", 0.4951, 0.2505, 0.9571], ["O", 0.2161, 0.0787, 0.6992], ["O", 0.9269, 0.3434, 0.9842], ["O", 0.6705, 0.8871, 0.8823], ["Si", 0.0752, 0.6057, 0.9353], ["O", 0.8051, 0.337, 0.7922], ["O", 0.008, 0.5929, 0.6089], ["O", 0.4378, 0.1807, 0.8756], ["Si", 0.5453, 0.7352, 0.6065], ["Be", 0.8076, 0.7158, 0.704], ["O", 0.7322, 0.6079, 0.7133], ["Si", 0.7771, 0.872, 0.5729], ["O", 0.1896, 0.0223, 0.7739], ["O", 0.0095, 0.7221, 0.9577], ["O", 0.0356, 0.5736, 0.4548], ["Si", 0.6629, 0.3416, 0.7846], ["O", 0.0224, 0.1916, 0.8523], ["Si", 0.2754, 0.3793, 0.6655], ["O", 0.7623, 0.075, 0.7096], ["O", 0.4837, 0.5984, 0.7206], ["Si", 0.6916, 0.8583, 0.7665], ["O", 0.0283, 0.6176, 0.5387], ["O", 0.249, 0.2217, 0.5241], ["Si", 0.6462, 0.9098, 0.9296], ["O", 0.1279, 0.6155, 0.7342], ["Si", 0.8688, 0.9789, 0.7057], ["O", 0.1823, 0.5592, 0.9668], ["Si", 0.7234, 0.9775, 0.8471], ["O", 0.1245, 0.1977, 0.9751], ["O", 0.9102, 0.811, 0.589], ["Si", 0.345, 0.5471, 0.478], ["O", 0.829, 0.3632, 0.5246], ["O", 0.731, 0.2174, 0.9657], ["O", 0.8208, 0.4635, 0.6296], ["O", 0.1545, 0.3891, 0.8726], ["O", 0.3458, 0.2484, 0.6626], ["Be", 0.1911, 0.7213, 0.7132], ["O", 0.2287, 0.9947, 0.954], ["Si", 0.1018, 0.9326, 0.486], ["Si", 0.8237, 0.3281, 0.9495], ["O", 0.4678, 0.0948, 0.7064], ["O", 0.692, 0.2829, 0.4633], ["O", 0.8359, 0.0512, 0.8676], ["Si", 0.4265, 0.9886, 0.5984], ["O", 0.6251, 0.2203, 0.7516], ["O", 0.7253, 0.2406, 0.609], ["Si", 0.0742, 0.2868, 0.6065], ["O", 0.6163, 0.4724, 0.7681], ["O", 0.2002, 0.3951, 0.7068], ["Si", 0.6778, 0.1322, 0.5801], ["O", 0.2383, 0.2194, 0.8194], ["Si", 0.1365, 0.9888, 0.7295], ["O", 0.3784, 0.3606, 0.407], ["Si", 0.5274, 0.0968, 0.7507], ["O", 0.6, 0.6239, 0.9909], ["Si", 0.0471, 0.4962, 0.8734], ["O", 0.2315, 0.8987, 0.4651], ["O", 0.6511, 0.2369, 0.8942], ["O", 0.2248, 0.2143, 0.4469], ["O", 0.5932, 0.9646, 0.7569], ["Si", 0.538, 0.5558, 0.5359], ["O", 0.0084, 0.0672, 0.9211], ["O", 0.9937, 0.4878, 0.6841], ["Be", 0.9829, 0.6956, 0.5778], ["O", 0.4185, 0.1154, 0.7826], ["Be", 0.9036, 0.8177, 0.6392], ["O", 0.0163, 0.4117, 0.7606], ["O", 0.045, 0.3099, 0.4901], ["O", 0.7771, 0.0183, 0.5778], ["O", 0.1767, 0.3723, 0.6273], ["Be", 0.9277, 0.4117, 0.7959], ["O", 0.8832, 0.2706, 0.909], ["O", 0.6075, 0.6574, 0.5089], ["O", 0.5647, 0.8019, 0.9484], ["O", 0.577, 0.0398, 0.9375], ["O", 0.9902, 0.026, 0.7286], ["O", 0.3517, 0.3912, 0.9916], ["Si", 0.1894, 0.2969, 0.4867], ["O", 0.6593, 0.1893, 0.5351], ["O", 0.7995, 0.8469, 0.7286], ["O", 0.6888, 0.7745, 0.4488], ["Si", 0.9215, 0.5553, 0.6498], ["O", 0.2785, 0.6683, 0.4582], ["O", 0.3288, 0.0313, 0.5642], ["O", 0.4112, 0.8516, 0.4208], ["Be", 0.7289, 0.2059, 0.7144], ["Si", 0.1424, 0.1048, 0.9374], ["O", 0.6279, 0.7255, 0.7704], ["O", 0.8744, 0.3984, 0.4283], ["O", 0.3029, 0.0029, 0.8443], ["Si", 0.1575, 0.2497, 0.8581], ["Si", 0.6157, 0.5985, 0.7426], ["O", 0.1204, 0.0077, 0.5271], ["Si", 0.5659, 0.2032, 0.8548], ["O", 0.516, 0.6937, 0.6513], ["O", 0.3665, 0.0126, 0.6416], ["Si", 0.7231, 0.7318, 0.4942], ["O", 0.2521, 0.432, 0.4792], ["O", 0.4533, 0.843, 0.5903], ["O", 0.3862, 0.8495, 0.9921], ["Si", 0.208, 0.1053, 0.5517], ["Be", 0.9629, 0.3393, 0.525], ["O", 0.0243, 0.0187, 0.455], ["Si", 0.4113, 0.6208, 0.6786], ["O", 0.0302, 0.8012, 0.4909]]}, "definitions": "The barrier for holes is the channel's valence edge less the insulator's, and that for electrons is the insulator's conduction edge less the channel's. By our own rule, the glass's valence edge passes over one filled level for every 20 anions, which in oxides usually puts it 0.2 to 0.7 eV under the highest, and with nitrogen can put it further. Its conduction edge passes over up to as many empty levels that are spread over fewer than ten atoms.", "run_times": ["r²SCAN and HSE06 on the channel's crystal in our DFT code (8 atoms): 26 s on 16 vCPUs (Intel Xeon).", "melt, quench and vibrations of the glass with PET-MAD, 6 runs (126 atoms): 2,245 to 2,468 s each on 4 vCPUs (AMD EPYC).", "r²SCAN relaxation of the glass in our DFT code, 6 runs (126 atoms): 110 to 371 s each on 16 vCPUs (AMD EPYC).", "levels of the glass in our DFT code, once with HSE06 and twice with dielectric-dependent PBE0, 6 runs (126 atoms): 200 to 376 s each on 16 vCPUs (AMD EPYC, Intel Xeon).", "melt and quench of the insulator on the channel with PET-MAD, 10 runs (230 atoms): 702 to 1,488 s each on 16 vCPUs (AMD EPYC, Intel Xeon).", "r²SCAN relaxation of the stack in our DFT code, 10 runs (230 atoms): 87 to 315 s each on 16 vCPUs (AMD EPYC, Intel Xeon)."]}